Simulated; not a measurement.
{"formula": "Cd2P2Se6", "space_group": "R-3", "property": "large polarons", "method": {"name": "r²SCAN+rVV10, by Fröhlich's model and Feynman's solution of it, from the band masses, the Born charges and the vibrations at Γ, with the response to a field in r²SCAN", "program": "dft", "known_error": "In our tests on six simple semiconductors and halides, the electrons' coupling lay within 20% of the value that follows from measurements in five (listed by Devreese, arXiv:cond-mat/0004497) and was half of it in CuCl (whose measured phonon we took from memory), and holes, edges of d or f bands and compounds of Pb, Bi or Po weren't tested."}, "notes": ["Spin–orbit coupling is left out. Where an edge is made of the levels of Se, other than s levels, it can change that carrier's mass severalfold, and the other values change with the mass.", "Masses are in electron masses, at the polar phonons' energy from each band edge, and α is the Fröhlich coupling. The model leaves out short-range forces, which can trap a carrier whatever its α.", "Here k is in the reciprocal vectors of the cell that is given.", "The remaining notes are on the crystal's structure and ground state.", "The gap in r²SCAN+rVV10 is typically 20 to 30% too narrow, by our tests."], "structure": {"cell": {"a": 6.519, "c": 20.222}, "sites": [["Cd", "6c", 0, 0, 0.1721], ["P", "6c", 0, 0, 0.4441], ["Se", "18f", 0.013, 0.3281, 0.5875]], "relaxed_in": "r²SCAN+rVV10", "starting_structure": "a calculated one from the Materials Project"}, "values": {"electron_frohlich_coupling": 0.707, "electron_polaron_binding_meV": 13, "electron_polaron_mass_m_e": 0.25, "hole_frohlich_coupling": null, "hole_polaron_binding_meV": null, "hole_polaron_mass_m_e": null, "mean_longitudinal_polar_phonon_meV": 19}, "ground_state": {"method": "r²SCAN+rVV10", "program": "dft", "energy_above_hull_meV_per_atom": 0, "magnetic_order": "none"}, "notes_on_the_results": {"notes": ["ε∞ is 7.09 and ε₀ is 11.9, and 1/ε∞ − 1/ε₀, as a mean over directions, is 0.0539. The longitudinal polar modes that screen most lie between 12 and 55 meV. One mean stands for them only roughly.", "Electrons, at Γ: the conductivity mass is 0.21, and α uses ⟨√m⟩² = 0.24. Summed over the polar modes, α is 0.71, and with a mean phonon of 19 meV the length √(ħ/2mω) is 29.1 Å. The polaron is bound by 13.3 meV, and its mass is 0.25. With the band's anisotropy, the coupling adds to the polaron's mass, to first order, as α = 0.86 would in a round band. By direction and band, the masses run from about 0.15 to 0.90 or more, so one mass stands for them only roughly.", "Holes, at a point near k = (0.33, 0.33, 0.02): by our interpolation, one of their bands is flat, or curves the other way, in some direction, so no mass is given, and the model isn't applied.", "Each band within 0.12 eV of an edge is calculated out to 0.4 Å⁻¹ from it, and interpolated smoothly between the calculated directions. The conductivity mass is from the carriers' mean squared speed in those bands, by Boltzmann's weights. Their kT is set to two fifths of the phonons' energy, so that a parabolic band's current would be carried at that energy.", "For the coupling and the range of masses, a band is taken as a parabola in each direction, which understates α and the polaron's mass where it flattens further out. Where it doesn't reach the phonons' energy, the parabola is fitted where it comes nearest to that, and is rough. In the coupling, a split-off band counts by its Boltzmann factor at 300 K, or is left out if it's over 0.04 eV away and flat in some direction. A polaron's mass is the conductivity mass times the factor that Feynman's whole solution gives for the ellipsoid that best fits its band."]}, "run_times": {"this_property": ["r²SCAN+rVV10 finite-difference Γ-point phonons with their ground state (10 atoms, 4×4×4 k-mesh): 48 s on 16 vCPUs (AMD EPYC).", "r²SCAN DFPT permittivity and Born charges with their ground state (10 atoms, 4×4×4 k-mesh, further k-points of its own for the field's response): 38 s on 16 vCPUs (AMD EPYC).", "r²SCAN+rVV10 single point with band energies, 2 runs (10 atoms, 50 k-points): 10 s (bands at 77 k-points) and 19 s (bands at 393 k-points) on 16 vCPUs (AMD EPYC).", "r²SCAN+rVV10 single point with band energies (10 atoms, 50 k-points, bands at 1 k-point): 7 s on 4 vCPUs (AMD EPYC).", "r²SCAN+rVV10 single point with band energies (10 atoms, 50 k-points, bands at 393 k-points): 87 s on 4 vCPUs (Intel Xeon).", "Together these used 37 vCPU-minutes."]}}